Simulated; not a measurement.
{"formula": "LuTaO4", "space_group": "C2/c", "property": "core-level shift in X-ray photoemission", "of": {"line": "O 1s", "reference": "IrO₂, in space group 136"}, "method": {"name": "r²SCAN without spin–orbit coupling, with a core electron taken out of one atom in a supercell of 72 atoms, and the valence electrons relaxed (ΔSCF). Our own script subtracts the reference crystal's result", "program": "VASP 6.6.1, with our DFT code and pydefect 0.10.1 for a charged supercell's images", "known_error": "In our tests on 16 lines of oxides with a gap, 11 shifts were 0.4 to 1.5 eV above the measured ones, by 1.1 on average, and the others, which were Ti's and those of the narrow-gap Bi₂O₂Se, were up to 0.8 below them."}, "notes": ["The hole leaves the supercell charged. The screening part includes a correction of +0.50 eV for its periodic images, with the electrons' permittivity of 4.2 to 4.7 that our DFT code gives in r²SCAN.", "Counted from the valence band's top, as the known error's measurements of such crystals are too, a shift tells as much of that top as of the atom's charge. Counted from the Fermi level, as most spectra are, the line would lie higher by up to that top's real distance from the conduction band. The top is r²SCAN's, whose error differs between kinds of state, so a small shift between two crystals with unlike tops may be the functional's.", "The f states of Lu are treated as ordinary bands, without spin–orbit coupling or a correction for their correlation. If they lie at the valence band's top, the energy, which is counted from there, is less sure than usual.", "The sites of O are numbered as the structure lists them, and a value without a site is the mean over its atoms.", "A positive shift is a higher binding energy than the reference's. The initial-state part is from the level's depth in the ground state, and the screening part is positive where the hole is screened less well than in the reference. Satellites, vibrations and surfaces are left out.", "The level's depth is from the crystal's own cell, and the screening part from two runs of the supercell with the same settings, with the hole and without. There the hole's atom is a species of its own, and the others may have softer PAW files.", "The reference was calculated at its measured structure.", "The remaining notes are on the crystal's structure and ground state.", "In a wide-gap oxide of Ti, V, Nb, Ta, Mo or W, the gap in r²SCAN is typically 0 to 15% below the measured edge of absorption, by our tests."], "values": {"binding_energy_from_the_valence_band_top_eV": 528.02, "binding_energy_shift_eV": -1.98, "initial_state_part_eV": -3.59, "screening_part_eV": 1.61, "binding_energy_from_the_valence_band_top_by_site_eV": {"O1": 527.91, "O2": 528.12}, "binding_energy_shift_by_site_eV": {"O1": -2.09, "O2": -1.88}, "initial_state_part_by_site_eV": {"O1": -3.69, "O2": -3.48}, "screening_part_by_site_eV": {"O1": 1.6, "O2": 1.61}, "counted_from": "the valence band's top", "reference_counted_from": "the Fermi level"}, "structure": {"cell": {"a": 6.918, "b": 10.831, "c": 5.025, "beta": 131.04}, "sites": [["Lu", "4e", 0, 0.1314, 0.25], ["Ta", "4e", 0, 0.6033, 0.25], ["O", "8f", 0.1612, 0.2887, 0.6608], ["O", "8f", 0.246, 0.4684, 0.2173]], "relaxed_in": "r²SCAN", "starting_structure": "a calculated one from the Materials Project"}, "ground_state": {"method": "r²SCAN", "program": "our DFT code", "energy_above_hull_meV_per_atom": 0, "magnetic_order": "none"}, "run_times": {"this_property": ["Our DFT code, r²SCAN DFPT permittivity and Born charges with their ground state (12 atoms, 75 k-points, 75-point k-mesh for the density and further k-points of its own for the field's response): 5 s on 16 vCPUs (AMD EPYC).", "pydefect, image-charge correction: 2 s on 4 vCPUs (Intel Xeon).", "Its runs, timed or not, include those on its reference."]}}